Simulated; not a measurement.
{"formula": "HgS", "space_group": "P6_3mc", "property": "orbital make-up of the electronic states", "method": {"name": "r²SCAN+rVV10, with Löwdin's projections of the states", "program": "our DFT code", "known_error": "In our tests on 61 crystals, our DFT code and VASP agreed within 0.05 eV on a centre and 1 point on a share nine times in ten, but another choice of orbitals often changes a share by 10 to 60% of itself, and typically moves a centre by 0.1 eV, or by 0.3 for an early metal's d and 0.7 for a metal's p."}, "notes": ["Our DFT code projects the states on free atoms' orbitals, made orthogonal by Löwdin's method, and our own script averages over energy, so counts and shares are approximate.", "A shell's centre is the mean energy of the middle 80% of its filled states, over all its element's atoms, and its marks are the means around their 10% and 90% points. Its count includes its share of the bonds, so a formally empty shell has one too.", "Energies are from the Fermi level, and states are counted down to −17 eV. A shell may have gaps between its marks, so its centre is a mean and needn't be a level. Weight in a distant band can pull a mark far out, and the centre too.", "Densities of states are of both spins, and are converged to about 5%, except beside narrow peaks and in dips. Those at the Fermi level are averaged over about 0.1 eV, so beside a steep edge they take in its tail.", "The rest of the states lies in shells that aren't named, such as most elements' outer s, or in no orbital, as between the atoms. Most metals' empty p shells aren't projected on, so their neighbours' counts and shares take in part of that weight.", "These states are calculated without spin–orbit coupling, which would split Hg 5d."], "caution": "The crystal's structure or ground state is in some doubt; see the notes after the results.", "values": {"filled_shells": {"Hg 5d": {"electrons_per_atom": 10.0, "centre_eV": -6.52, "lower_mark_eV": -7.1, "upper_mark_eV": -4.7}, "S 3p": {"electrons_per_atom": 5.0, "centre_eV": -2.8, "lower_mark_eV": -6.8, "upper_mark_eV": -0.9}}, "states_at_the_fermi_level_per_eV_per_atom": 0.003, "mean_states_per_eV_per_atom_in_ranges_from_the_fermi_level": {"−1.5 to 0 eV": 0.63, "−0.3 to 0 eV": 0.13, "0 to 0.3 eV": 0.001, "0 to 1.5 eV": 0.017}, "shares_at_the_fermi_level_percent": {"S 3p": 83, "Hg 5d": 15, "the rest": 2}, "states_at_the_fermi_level_per_eV_per_atom_of_its_element": {"Hg 5d": 0.001, "S 3p": 0.005}}, "structure": {"cell": {"a": 4.17, "c": 6.805}, "sites": [["Hg", "2b", "1/3", "2/3", 0], ["S", "2b", "1/3", "2/3", 0.3762]], "relaxed_in": "r²SCAN+rVV10", "starting_structure": "a calculated one from the Open Quantum Materials Database"}, "ground_state": {"method": "r²SCAN+rVV10", "program": "our DFT code", "energy_above_hull_meV_per_atom": 44, "magnetic_order": "none"}, "notes_on_the_results": {"notes": ["Within 1.5 eV of the Fermi level the density of states, per eV and atom and averaged over about 0.1 eV, is highest (1.32) at −1.40 eV. It stays above half of that from −2.48 to −0.88 eV, which reaches beyond those 1.5 eV. Unaveraged, it is under 0.002, as in a gap or a very light band, from about +0.00 to +0.35 eV.", "The remaining notes are on the crystal's structure and ground state.", "The crystal lies 44 meV per atom above another structure of this formula, a measured one (COD 9012082) in space group P3_221.", "The ground state's bands, in r²SCAN+rVV10, touch or overlap only slightly, and that functional can close a real gap."]}, "run_times": {"this_property": ["Our DFT code, r²SCAN+rVV10 single point with density of states (4 atoms, 500 k-points, 3,240-point k-mesh for the density of states): 26 s on 4 vCPUs (AMD EPYC)."]}}